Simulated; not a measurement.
{"formula": "Ga2S3", "space_group": "P6_1", "property": "point defect", "of": {"defect": "Ni on Ga's site", "site": ["Ga", "6a", 0.0183, 0.364, 0.6636]}, "method": {"name": "r²SCAN supercell at one k-point, searched from several starting structures in PBEsol, corrected for its size, and set against HSE06's band edges", "program": "VASP 6.6.1, with our DFT code for the band edges and the permittivity, and pydefect 0.10.1 for the correction", "known_error": "Twenty-nine levels of Ti to Cu, nearly all in tetrahedral semiconductors, were 0.2 eV from measured ones on average, but both in gaps of over 3.5 eV were 0.8 too high; formation energies were 0.5 eV off for Schottky and Frenkel pairs, nearly all in halides, and a like calculation of neutral oxygen vacancies was 0.8 eV off."}, "notes": ["Where Ni has a partly filled d or f shell, its levels are less sure, since r²SCAN misplaces such a shell.", "The remaining notes are on the crystal's structure and ground state.", "The gap in r²SCAN is typically 20 to 30% too narrow, by our tests."], "caution": "Some of these results are doubtful; see the notes after them.", "structure": {"cell": {"a": 6.477, "c": 18.14}, "sites": [["Ga", "6a", 0.0055, 0.3316, 0], ["Ga", "6a", 0.0183, 0.364, 0.6636], ["S", "6a", 0.0014, 0.3457, 0.872], ["S", "6a", 0.0149, 0.3337, 0.5363], ["S", "6a", 0.0138, 0.6744, 0.7113]], "relaxed_in": "r²SCAN", "starting_structure": "a calculated one from the Materials Cloud three-dimensional crystals database, as copied in the data set Massive Atomic Diversity"}, "values": {"host_band_gap_eV": 2.93, "stable_charges": [1, 0, -1, -2], "transition_levels": [{"charges": "+1/0", "above_valence_band_eV": 0.14, "below_conduction_band_eV": 2.78}, {"charges": "0/-1", "above_valence_band_eV": 0.85, "below_conduction_band_eV": 2.07}, {"charges": "-1/-2", "above_valence_band_eV": 2.4, "below_conduction_band_eV": 0.52}], "formation_energy_with_fermi_level_at_valence_band_top_eV": {"+2": 1.73, "+1": 1.03, "0": 1.17, "-1": 2.02, "-2": 4.43, "-3": 7.55}, "formation_energy_with_fermi_level_in_mid_gap_eV": 0.56, "growth_for_these_energies": {"favours_the_defect": "most", "chemical_potentials_from_elements_at_0_K_eV": {"Ni": -1.0, "Ga": -1.82}, "in_equilibrium_with": ["solid NiS₂ from the Materials Project", "solid NiGa₂S₄ from the Materials Project"]}, "unpaired_electrons": {"+1": 2, "0": 3, "-1": 2, "-2": 1}, "capture_of_a_carrier": {"charge_before": 0, "captures": "electron", "zero_phonon_line_eV": 2.07, "relaxation_energy_eV": 0.46, "mean_phonon_energy_meV": 30, "huang_rhys_factor": 15.3, "classical_barrier_to_nonradiative_capture_eV": 1.41, "emission_peak_if_radiative_eV": 1.61, "emission_width_at_300_K_eV": 0.38}}, "ground_state": {"method": "r²SCAN", "program": "our DFT code", "energy_above_hull_meV_per_atom": 0, "magnetic_order": "none"}, "notes_on_the_results": {"notes": ["Charges from +3 to −3 were calculated, in a supercell of 90 atoms whose images lie 11.2 Å apart. There, at one mean-value k-point, away from Γ, VASP relaxed 39 defect structures with PBEsol, and then, with r²SCAN, the best at each charge that the defect held. A relaxation stops, often at its first step in the second functional, once it is predicted to gain under 4 meV more in the first or 8 meV in the second, and that gain is counted. One that runs out of steps may have up to 50 meV left. The size correction (after Kumagai and Oba) uses a static permittivity of 8.5 to 10.9 by axis. Of two sites it is on the one that is lowest at a charge of −1, by 0.10 eV in PBEsol. Its other charges were started only there, and on another site its levels may differ.", "Aligned by the mean electrostatic potential, HSE06's valence-band top lies 0.42 eV below r²SCAN's, and its conduction-band bottom 0.20 eV above r²SCAN's, whose gap is 2.31 eV with the supercell's settings. Unless it is said below, a deep level stays put while those edges move, so its depth changes by that edge's shift.", "At a charge of −1, with two unpaired electrons and 79% of the atoms' spin on one Ni, it has 4 S at 2.17 to 2.34 Å, where Ga had 4 S at 2.20 to 2.34 Å. At a charge of −2, with one unpaired electron and 87% of the atoms' spin on one Ni, it has 4 S at 2.25 to 2.33 Å and 1 Ga at 2.52 Å, where Ga had 4 S at 2.20 to 2.34 Å, and one Ga atom has moved 1.3 Å towards the defect's site. At a charge of 0, with three unpaired electrons and 60% of the atoms' spin on one Ni, it has 4 S at 2.13 to 2.25 Å, where Ga had 4 S at 2.20 to 2.34 Å. At a charge of +1, with two unpaired electrons and 77% of the atoms' spin on one Ni, it has 4 S at 2.25 to 2.31 Å, where Ga had 4 S at 2.20 to 2.34 Å, and one S atom has moved 1.1 Å off its site, and two S have formed a bond of 2.16 Å.", "At a charge of 0 the defect can capture an electron from the conduction-band bottom, which frees 2.07 eV. The atoms then move, by 3.5 amu^½ Å in mass-weighted distance, and give 0.46 eV to phonons, so the emission peaks at 1.61 eV. Of that relaxation, 0.10 eV is the correction for the cell's size, mostly for the ions' polarisation beyond it. The motion and its forces are only those within the cell. By the forces that set off that motion, the phonons' mean energy is 30 meV, and so the Huang–Rhys factor is 15. That makes the band 0.28 eV wide at half its height in the cold, and 0.38 eV at 300 K. The two states' parabolas cross 1.4 eV up, which is the classical barrier to capture without light. Any error in HSE06's gap passes into these energies. Stiff modes rule the phonons' mean energy, so the Huang–Rhys factor is a lower bound. This isn't the light of a transition within Ni's own d or f shells, which wasn't calculated. In our tests in GaN, this method's emission peaks were 0.15 to 0.9 eV too low.", "With the Fermi level at the valence-band top, the formation energy is 2.81 eV at a charge of +3. By these runs that charge is never stable, and in a larger cell the defect may not keep it.", "With the Fermi level less than 0.90 eV below the conduction-band bottom its energy is below zero, so it would form until it had pushed the Fermi level back.", "At a charge of +2, where it isn't stable, the last carriers may be the band's own, which only so small a cell holds near the defect. The level (+1/0) lies inside r²SCAN's own valence band, and would leave the gap if it moved with that edge to HSE06's. Only the nearest neighbours are listed, so longer bonds may be left out. HSE06 often makes so wide a gap too narrow, by a few tenths of an eV or, in the widest, by over 2 eV, so levels may lie further from one edge or both than is given, and one just inside the true gap may be missed. The edges' error also passes into the formation energies of charged states, and of those with a shallow or localised carrier."]}, "run_times": {"this_property": ["Our DFT code, r²SCAN single point (30 atoms, 32 k-points): 25 s on 4 vCPUs (AMD EPYC).", "Our DFT code, HSE06 single point with band energies (30 atoms, 32 k-points, bands at 2 k-points): 3.2 min on 32 vCPUs (AMD EPYC).", "Our DFT code, r²SCAN single point with band energies (30 atoms, 50 k-points, bands at 4 k-points): 13 s on 16 vCPUs (AMD EPYC).", "Our DFT code, r²SCAN DFPT Γ-point phonons, permittivity and Born charges with their ground state (30 atoms, 50 k-points, further k-points of its own for the field's response): 4.8 min on 16 vCPUs (AMD EPYC).", "pydefect, finite-size charge corrections, 44 runs: 2 to 4 s each on 4 vCPUs, summing to 1.7 min.", "Its runs, timed or not, include those on the perfect crystal, and any on an element, but not those behind its hull of competing phases."]}}